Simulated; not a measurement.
{"formula": "YCo2In5", "space_group": "Immm", "property": "plasma frequency and Fermi velocity", "method": {"name": "r²SCAN", "program": "The DFT code and BoltzTraP2 26.3.1", "known_error": "In our tests on 28 metals, its plasma frequencies missed the measured ones by 13% in the median and were mostly too high, most of all in the magnets Fe and FeSn, at 1.7 and 2.6 times the measured."}, "notes": ["BoltzTraP2 interpolated the bands from 750 irreducible k-points. The sums over the Fermi surface are at 300 K, without spin–orbit coupling. The plasma frequency is Drude's, unscreened. All electrons are taken to have one mean free path λ, which isn't calculated. Correlations that make electrons heavier are left out.", "These are the figures of the magnetic order that is given, and can change much with that order.", "The remaining notes are on the crystal's structure and ground state.", "r²SCAN puts the magnetic metals Cr, Fe and Co too low in energy beside many of their compounds, so one that has been made can seem unstable, most of all where that element is among its competing phases."], "caution": "The crystal's structure or ground state is in some doubt; see the notes after the results.", "values": {"plasma_frequency_eV": 2.64, "rms_fermi_velocity_1e5_m_per_s": 3.38, "resistivity_times_mean_free_path_1e-16_ohm_m2": 26.3, "lowest_plasma_frequency_eV": 2.4, "highest_plasma_frequency_eV": 2.9, "resistivity_times_mean_free_path_along_best_axis_1e-16_ohm_m2": 22.9, "resistivity_times_mean_free_path_along_worst_axis_1e-16_ohm_m2": 31.4}, "structure": {"cell": {"a": 4.093, "b": 7.887, "c": 10.413}, "sites": [["Y", "2a", 0, 0, 0], ["Co", "4j", 0.5, 0, 0.2483], ["In", "2d", 0.5, 0, 0.5], ["In", "8l", 0, 0.1992, 0.3472]], "relaxed_in": "r²SCAN", "starting_structure": "a guess, made by putting other elements into a known structure and scaling its cell"}, "ground_state": {"method": "r²SCAN", "program": "dft", "energy_above_hull_meV_per_atom": 197, "magnetic_order": "antiferromagnetic"}, "notes_on_the_results": {"notes": ["The plasma frequency is 2.90 eV along a, 2.59 along c and 2.40 along b, with a root mean square of 2.64. On their own k-mesh, these sums have 0.49 states per eV and atom at the Fermi level.", "The resistivity times λ is 22.9 × 10⁻¹⁶ Ω m² along a, 26.0 along c and 31.4 along b, with a harmonic mean of 26.3.", "The remaining notes are on the crystal's structure and ground state.", "Only some starts reach its moments, and DFT often gives such a metal moments that the real one lacks, so this one's may not be real."]}, "run_times": {"this_property": ["r²SCAN single point with band energies, 8 runs (16 atoms, 270 k-points, spin-polarised): from 34 s (bands at 54 k-points) to 79 s (bands at 320 k-points) on 16 vCPUs (AMD EPYC), summing to 8.2 min.", "BoltzTraP2, band interpolation and Boltzmann transport, 4 runs (16 atoms, 16 bands): from 3 s (54 irreducible k-points) to 7 s (750 irreducible k-points) on 4 vCPUs (AMD EPYC), summing to 19 s.", "Together these used 2.2 vCPU-hours."]}}